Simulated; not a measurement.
{"formula": "YFeSi", "space_group": "P4/nmm", "property": "Raman spectrum", "method": {"name": "harmonic modes at Γ, from force constants by displacements in r²SCAN", "program": "The DFT code, with our own scripts for the modes and their symmetries", "known_error": "In our tests on 8 metals, half of 23 measured Raman lines were met within 2.1%, but three were 13 to 15% off."}, "notes": ["Only a few kinds of bond are examined in naming a mode's motion, so it may also stretch others.", "The lines' areas aren't calculated.", "Scattering by magnons is left out.", "The k-points can move a metal's low modes far: in our tests a denser mesh raised one by half in one metal, and made a large imaginary one real in another.", "The remaining notes are on the crystal's structure and ground state.", "r²SCAN puts the magnetic metals Cr, Fe and Co too low in energy beside many of their compounds, so one that has been made can seem unstable, most of all where that element is among its competing phases.", "r²SCAN can give a metal moments that are too large, or that the real one lacks, and can choose the wrong order."], "caution": "Some of these results are doubtful; see the notes after them.", "values": {"lines_allowed_by_symmetry": 6, "strongest_line_cm-1": null, "strongest_line_percent_of_area": null, "strongest_line_efficiency_1e-9_per_cm_per_sr": null, "total_efficiency_1e-9_per_cm_per_sr": null, "lines": [{"frequency_cm-1": 108, "symmetry": "Eg", "kinetic_energy_and_motion": "Y 60%, Fe 23%, Si 17%"}, {"frequency_cm-1": 149, "symmetry": "A1g", "kinetic_energy_and_motion": "Y 100%"}, {"frequency_cm-1": 174, "symmetry": "Eg", "kinetic_energy_and_motion": "Fe 67%, Y 32%"}, {"frequency_cm-1": 223, "symmetry": "B1g", "kinetic_energy_and_motion": "Fe 100%"}, {"frequency_cm-1": 258, "symmetry": "A1g", "kinetic_energy_and_motion": "Si 100%; stretches Fe–Si"}, {"frequency_cm-1": 338, "symmetry": "Eg", "kinetic_energy_and_motion": "Si 82%; stretches Fe–Si"}], "optical_modes_by_where_symmetry_allows_them": {"Raman": "2A1g + B1g + 3Eg", "infrared": "2A2u + 2Eu"}}, "structure": {"origin_choice": 2, "cell": {"a": 3.929, "c": 7.145}, "sites": [["Y", "2c", 0.25, 0.25, 0.334], ["Fe", "2a", 0.75, 0.25, 0], ["Si", "2c", 0.25, 0.25, 0.7863]], "relaxed_in": "r²SCAN", "starting_structure": "a calculated one from the Open Quantum Materials Database"}, "ground_state": {"method": "r²SCAN", "program": "dft", "energy_above_hull_meV_per_atom": 53, "magnetic_order": "ferromagnetic"}, "notes_on_the_results": {"notes": ["In frozen waves, with the same functional and other k-points, the mode nearest to the one at 223 cm⁻¹ lies at 238, so that frequency is doubtful.", "In r²SCAN the crystal has no gap, so any laser would be in resonance.", "A separate calculation of its harmonic spectrum, by frozen waves, found no imaginary mode at its own wavevectors.", "The remaining notes are on the crystal's structure and ground state.", "Learned potentials relaxed some other structures of this formula and put them higher, and DFT didn't calculate them, so one may still be lower."]}, "run_times": {"this_property": ["r²SCAN finite-difference Γ-point phonons with their ground state (6 atoms, 810 k-points, spin-polarised): 3.6 min on 16 vCPUs (AMD EPYC)."]}}